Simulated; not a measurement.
{"formula": "CrBr3", "space_group": "R-3", "property": "a calculation that gave no result", "of": "relaxed structure and ground state", "method": {"name": "AM05", "program": "VASP 6.6.1", "in_general": "The crystal is relaxed with density functional theory in VASP, a plane-wave PAW code, using AM05, a GGA functional, with spin. DFT starts from a learned potential's guess (PET-MAD or PET-OMat) where that lies near the starting structure, and from the starting structure too where the guess goes far. A few collinear magnetic orders are tried wherever a moment survives, and the relaxation keeps the starting symmetry unless such an order lowers it. All this is at 0 K, for perfectly ordered crystals, without zero-point energy, spin–orbit coupling, a Hubbard U or long-range dispersion forces. VASP gives the energies, forces and stresses, and our own optimiser moves the atoms and the cell, with the stress corrected for the finite cutoff.", "caveats": ["It is sometimes given in P3, a subgroup of this structure's R-3."]}, "notes": ["Its times may leave out other runs that it had begun."], "structure": {"relaxed_in": null, "starting_structure": "a measured one from the Crystallography Open Database", "before_relaxation": {"space_group": "R-3", "cell": {"a": 6.26, "c": 18.2}, "sites": [["Cr", "6c", 0, 0, 0.1667], ["Br", "18f", 0, 0.3333, 0.0887]]}}, "notes_on_the_results": {"notes": ["The electrons did not reach self-consistency."]}, "run_times": {"this_calculation": ["VASP, AM05 single point, 2 runs (8 atoms, 25 k-points, spin-polarised, light settings): 30 s each on 16 vCPUs (Intel Xeon).", "The learned potential PET-OMat, finite-difference Hessian to precondition DFT's relaxation, 8 runs (8 atoms): 9 to 12 s each on 4 vCPUs, summing to 86 s.", "VASP, AM05 relaxation, 7 runs (8 atoms, spin-polarised): from 16 min (16 k-points, 16 steps) to 1.9 h (25 k-points, 7 steps) on 16 vCPUs, summing to 8.2 h.", "VASP, AM05 single point, with its SCF unconverged, 8 runs (8 atoms, light settings): from 3.4 min (16 k-points) to 21 min (32 k-points, spin-polarised) on 16 vCPUs, summing to 89 min.", "VASP, AM05 single point, with its SCF unconverged, 7 runs (16 atoms, 16 k-points, spin-polarised, light settings): 28 to 32 min each on 32 vCPUs, summing to 3.4 h.", "VASP, check of an input that wasn't run, unfinished, 5 runs: 2 s each on 16 vCPUs, summing to 10 s.", "VASP, check of an input that wasn't run, unfinished, 4 runs: 1 to 2 s each on 32 vCPUs, summing to 6 s.", "VASP, AM05 relaxation, with its SCF unconverged, 2 runs (8 atoms, 64 k-points, spin-polarised): 26 to 53 min each on 16 vCPUs (AMD EPYC).", "Together these used 286 vCPU-hours."]}}